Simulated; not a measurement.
{"formula": "Ca2Au2SbAs", "space_group": "P3m1", "property": "relaxed structure and formation energy", "method": {"name": "r²SCAN", "program": "dft", "known_error": "On compounds other than oxides and halides in our tests, it missed measured formation enthalpies by 0.06 eV per atom and volumes by 1.6% on average. Its competing phases and elements may have used any of our builds. Put on one zero, their energies agreed within 0.13 meV per atom in nine of ten, but about one magnetic run in fifty ended in another state."}, "notes": ["A learned potential took the relaxation's first steps, and DFT finished it. No distortion of lower symmetry was looked for, except any that an order of spins or orbitals brings, so the crystal may be unstable against one.", "The values with spin–orbit coupling rest on a further run, with no atom moved. All the others leave it out.", "The hull is built from a list of measured and predicted phases of these elements, in the same method. Most of those were relaxed by a learned potential and then loosely by DFT, which in a few left the potential's cell as it was.", "In our tests the cohesive energies of 22 transition metals missed by 0.4 eV per atom on average, and a compound carries its elements' errors in proportion.", "The states at the Fermi level are averaged over about 0.1 eV.", "A label such as Ca1 counts that element's sites, in the structure's order.", "Our list of phases has no other structure of this formula, so none was compared."], "structure": {"cell": {"a": 4.536, "c": 8.042}, "sites": [["Ca", "1a", 0, 0, 0], ["Ca", "1a", 0, 0, 0.48], ["Au", "1b", "1/3", "2/3", 0.226], ["Au", "1c", "2/3", "1/3", 0.7115], ["Sb", "1b", "1/3", "2/3", 0.7569], ["As", "1c", "2/3", "1/3", 0.2527]], "relaxed_in": "r²SCAN", "before_relaxation": {"source": "a calculated one from the Open Quantum Materials Database", "space_group": "P3m1", "cell": {"a": 4.572, "c": 7.882}, "sites": [["Ca", "1a", 0, 0, 0], ["Ca", "1a", 0, 0, 0.4795], ["Au", "1b", "1/3", "2/3", 0.2171], ["Au", "1c", "2/3", "1/3", 0.703], ["Sb", "1b", "1/3", "2/3", 0.7641], ["As", "1c", "2/3", "1/3", 0.2617]]}}, "values": {"formation_energy_eV_per_atom": -0.936, "energy_above_hull_meV_per_atom": 22, "cohesive_energy_eV_per_atom": 3.67, "band_gap_eV": 0.0, "states_at_fermi_level_per_eV_per_atom": 0.06, "unenhanced_sommerfeld_coefficient_mJ_per_K2_per_mol_of_atoms": 0.15, "density_g_per_cm3": 7.77, "volume_Å3_per_atom": 23.88, "magnetic_order": "none", "formation_energy_with_spin_orbit_eV_per_atom": -0.943, "band_gap_with_spin_orbit_eV": 0.0, "states_at_fermi_level_with_spin_orbit_per_eV_per_atom": 0.05, "dimensions_of_bonding": 3, "is_polar": true, "nearest_neighbours_Å": {"Au–As": 2.63, "Au–Sb": 2.64, "Ca–As": 3.19, "Ca–Au": 3.19}, "neighbours": {"Ca1": "6 Au (3 at 3.19 and 3 at 3.50 Å), 3 Sb at 3.27 Å and 3 As at 3.31 Å", "Ca2": "3 As at 3.19 Å, 6 Au (3 at 3.21 and 3 at 3.32 Å) and 3 Sb at 3.44 Å", "Au1": "3 As at 2.63 Å and 6 Ca (3 at 3.19 and 3 at 3.32 Å) [AuAs₃ trigonal plane]", "Au2": "3 Sb at 2.64 Å and 6 Ca (3 at 3.21 and 3 at 3.50 Å)", "Sb": "3 Au at 2.64 Å and 6 Ca (3 at 3.27 and 3 at 3.44 Å)", "As": "3 Au at 2.63 Å and 6 Ca (3 at 3.19 and 3 at 3.31 Å)"}, "shortest_distances_of_other_pairs_Å": {"Ca–Ca": 3.86}, "lowest_mixture_of_other_formulas": [{"formula": "CaAuAs", "space_group": "P6_3/mmc", "share_of_atoms": 0.5, "formation_energy_eV_per_atom": -0.992, "structure_is_from": "the Materials Project"}, {"formula": "CaAuSb", "space_group": "P6_3mc", "share_of_atoms": 0.5, "formation_energy_eV_per_atom": -0.924, "structure_is_from": "OQMD"}], "energy_above_that_mixture_meV_per_atom": 22}, "notes_on_the_results": {"notes": ["Through its 3 As, each Ca shares a face with 1 Ca, edges with 3 Au, and corners with 12 Ca (Ca–As–Ca 86 to 132°) and 3 Au. Through its 3 As, Au1 shares edges with 6 Ca, and corners with 6 Ca and 6 Au (Au–As–Au 119°). That count leaves out Sb.", "The formation energy is relative to fcc Ca, fcc Au, rhombohedral Sb and black As (not its usual form).", "No lower state came from starting with parallel spins.", "It has no gap, as the valence and conduction bands overlap, by at least 0.56 eV.", "With spin–orbit coupling it has no gap, as the valence and conduction bands overlap by at least 0.35 eV. Without it there is none, as they overlap by at least 0.56 eV. The two overlaps come from different k-points, so a change in them needn't all be the coupling's."]}, "run_times": {"relaxation_and_ground_state": ["The learned potential PET-MAD, first guess at the structure, which DFT may not use (6 atoms): 17 s on 4 vCPUs (AMD EPYC).", "r²SCAN single point, 5 runs (6 atoms): from 8 s (288 k-points, spin-polarised, light settings) to 12 s (288 k-points, light settings) on 4 vCPUs, summing to 51 s.", "r²SCAN relaxation (6 atoms, 320 k-points, 6 steps): 35 s on 4 vCPUs (Intel Xeon).", "r²SCAN single point with band energies, 3 runs (6 atoms, 375 k-points): from 16 s (bands at 208 k-points) to 31 s (bands at 48 k-points) on 4 vCPUs, summing to 74 s.", "r²SCAN single point with band energies (6 atoms, 375 k-points, bands at 633 k-points): 43 s on 16 vCPUs (Intel Xeon).", "r²SCAN single point with density of states (6 atoms, 196 k-points, 1,568-point k-mesh for the density of states): 15 s on 4 vCPUs (Intel Xeon).", "r²SCAN+SOC single point with density of states (6 atoms, 196 k-points, 1,568-point k-mesh for the density of states): 42 s on 16 vCPUs (Intel Xeon).", "r²SCAN+SOC single point with band energies (6 atoms, 196 k-points, bands at 10 k-points): 48 s on 4 vCPUs (Intel Xeon).", "Together these used 39 vCPU-minutes."]}}